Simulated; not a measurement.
{"formula": "Ba6N3ClF2", "space_group": "P-3m1", "property": "Bader charges", "method": {"name": "r²SCAN+rVV10, with Bader's analysis of the density", "program": "our DFT code", "known_error": "In our tests on over 100 crystals, our DFT code's and VASP's mean charges of an element differed by 0.01 e in the median, and by about 0.3 e at most, in perchlorates, where our DFT code's match a calculation with all the electrons."}, "notes": ["A Bader charge is not an oxidation state: in a salt it's usually smaller, and in an alloy it also counts how the atoms share the space.", "Our own script averages the atoms' charges, and gives any maximum of the density on a bond between two like atoms of a non-metal or metalloid to those atoms.", "The remaining notes are on the crystal's structure and ground state.", "The gap in r²SCAN+rVV10 is typically 20 to 30% too narrow, by our tests."], "structure": {"cell": {"a": 4.009, "c": 20.708}, "sites": [["Ba", "2c", 0, 0, 0.2424], ["Ba", "2d", "1/3", "2/3", 0.0721], ["Ba", "2d", "1/3", "2/3", 0.6135], ["N", "1a", 0, 0, 0], ["N", "2d", "1/3", "2/3", 0.3145], ["Cl", "1b", 0, 0, 0.5], ["F", "2d", "1/3", "2/3", 0.8427]], "relaxed_in": "r²SCAN+rVV10", "starting_structure": "a calculated one, made by putting other elements into a structure from the Materials Project or the Crystallography Open Database and relaxing it with the learned potential PET-OMat"}, "values": {"mean_charges_e": {"Ba": 1.37, "N": -1.85, "Cl": -0.85, "F": -0.9}, "mean_basin_volumes_Å3": {"Ba": 26.9, "N": 20.5, "Cl": 32.4, "F": 16.5}}, "ground_state": {"method": "r²SCAN+rVV10", "program": "our DFT code", "energy_above_hull_meV_per_atom": 2, "magnetic_order": "none"}, "run_times": {"this_property": ["Our DFT code, r²SCAN+rVV10 single point with Bader charges (12 atoms, 162 k-points): 26 s on 4 vCPUs (Intel Xeon)."]}}